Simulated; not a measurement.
{"material": "amorphous B₄₆H₂₇N₂₇ at 2.744 g/cm³", "nominal_atomic_percent": {"B": 46.0, "H": 27.0, "N": 27.0}, "how_its_cells_were_made": "Learned potentials (NEPs) cooled 6 melts of about 122 atoms (starting temperature 4000 K) at 8.8 to 140 K/ps, at the stated density. Of several coolings of each, the amorphous one of lowest energy was annealed by the learned potential PET-MAD. The amorphous ones were 6 from NEP89. VASP, in r²SCAN+rVV10 without spin, then relaxed each glass's atoms at 0 K. Springs hindered gas molecules from forming while it was hot. The density is an input. So fast a quench leaves far more dangling bonds than a real film has, and the composition may really crystallise or unmix.", "cell": "Number 5 of 6. One cell's values scatter about the glass's.", "atoms_in_the_cell": {"B": 56, "H": 33, "N": 33}, "structure": {"method": "A learned potential's quench, last relaxed in r²SCAN+rVV10 by our DFT code.", "cubic_cell_side_angstrom": 8.734, "positions_angstrom": {"B": [[6.47, 6.57, 6.87], [8.68, 5.73, 0.52], [0.75, 3.14, 6.22], [2.21, 4.05, 7.97], [5.96, 0.21, 7.46], [2.96, 4.45, 1.0], [3.39, 6.14, 7.24], [3.03, 8.4, 8.04], [5.03, 2.96, 2.13], [0.6, 0.62, 5.81], [4.25, 4.17, 4.39], [7.32, 1.96, 5.68], [2.98, 2.11, 0.59], [0.98, 5.47, 6.47], [2.06, 0.12, 0.51], [0.0, 7.05, 5.17], [7.27, 4.35, 6.34], [0.46, 7.62, 7.57], [5.18, 6.94, 0.31], [6.03, 1.64, 1.67], [5.46, 7.54, 3.03], [1.7, 3.16, 0.49], [2.59, 3.35, 4.85], [0.3, 4.06, 2.36], [3.41, 2.5, 2.14], [2.54, 6.11, 3.18], [4.37, 2.31, 8.13], [1.8, 7.63, 2.91], [4.14, 1.24, 4.48], [3.88, 0.81, 0.07], [3.1, 6.89, 1.06], [2.34, 4.91, 4.43], [6.95, 8.29, 5.09], [3.38, 0.78, 1.74], [3.43, 6.16, 4.59], [0.25, 1.33, 8.24], [0.33, 6.36, 2.88], [4.6, 1.43, 2.74], [8.31, 4.69, 4.58], [6.1, 5.88, 4.64], [4.95, 0.41, 1.35], [5.57, 1.22, 8.73], [8.67, 8.18, 1.11], [4.13, 3.36, 0.75], [0.53, 2.41, 4.1], [5.73, 2.84, 0.52], [0.41, 8.71, 3.56], [4.12, 2.73, 5.28], [6.71, 5.01, 8.7], [0.91, 2.82, 7.78], [7.87, 2.74, 8.0], [5.92, 5.11, 2.31], [0.63, 1.7, 1.85], [5.89, 3.53, 4.37], [5.07, 1.03, 6.02], [5.69, 1.07, 4.03]], "H": [[7.16, 0.06, 3.06], [1.63, 5.99, 8.26], [4.68, 5.34, 5.92], [4.75, 0.03, 6.81], [7.16, 1.51, 1.98], [3.09, 3.6, 7.38], [4.71, 4.94, 0.51], [7.3, 2.35, 3.6], [2.12, 3.19, 5.99], [2.7, 3.18, 2.77], [6.47, 7.92, 1.4], [6.95, 4.56, 2.22], [3.23, 0.49, 4.5], [1.49, 1.79, 7.5], [7.53, 8.57, 1.02], [7.54, 3.52, 1.14], [7.42, 5.84, 0.61], [7.85, 0.21, 7.04], [6.01, 2.84, 6.92], [7.17, 6.49, 3.04], [1.82, 8.32, 3.93], [7.64, 1.55, 8.47], [7.09, 7.56, 8.47], [1.72, 4.98, 3.41], [4.41, 7.63, 3.53], [1.78, 0.53, 5.67], [4.0, 7.68, 5.84], [2.88, 0.06, 6.95], [0.14, 4.9, 8.44], [1.74, 5.44, 5.34], [1.98, 2.48, 4.2], [4.22, 5.29, 7.19], [2.4, 7.53, 5.91]], "N": [[0.01, 3.66, 3.66], [6.8, 4.57, 4.92], [0.72, 0.72, 0.77], [6.68, 5.28, 7.28], [0.12, 2.01, 5.47], [5.14, 4.04, 3.1], [0.24, 7.76, 2.49], [6.21, 7.53, 7.95], [0.25, 7.12, 0.13], [2.05, 5.43, 7.52], [0.09, 4.42, 6.03], [0.49, 6.79, 6.45], [0.13, 0.26, 7.21], [4.52, 2.24, 6.65], [8.56, 8.44, 4.87], [2.94, 5.7, 1.74], [6.59, 2.22, 4.33], [0.26, 5.37, 1.88], [5.45, 7.8, 1.53], [6.48, 7.0, 5.55], [3.72, 7.03, 8.46], [6.19, 6.27, 3.19], [7.05, 3.56, 0.26], [8.64, 6.06, 4.2], [0.67, 3.03, 1.49], [5.53, 5.52, 0.77], [0.5, 1.32, 3.16], [7.04, 2.93, 6.76], [4.7, 5.48, 4.91], [6.62, 0.66, 6.11], [2.62, 8.16, 1.76], [3.25, 6.98, 5.87], [6.4, 8.58, 3.69]]}}, "density": {"method": "It's an input.", "g_per_cm3": 2.74}, "pressure": {"method": "The static pressure at that density, in r²SCAN+rVV10 by our DFT code.", "known_error": "It was within 1.5 GPa of VASP's in 19 films. It depends on the quench, and isn't a prediction of a deposited film's stress.", "caution": "Some of these results are doubtful; see the notes after them.", "gpa": 36.1, "notes_on_the_results": {"caution": ["At this density the quenched network is strongly compressed, so the values below aren't those of a film that is free of stress."]}}, "thermal_conductivity": {"method": "Calculated by the harmonic theory of Allen and Feldman, in r²SCAN+rVV10 without spin, by our plane-wave PAW DFT code. That relaxed the cell's atoms again at its volume, to 0.003 eV/Å, and found its force constants by perturbation theory, at 500 eV and the k-point (¼, ¼, ¼). They were interpolated to 4×4×4 wavevectors, with the long-ranged forces of the Born charges. A mode's diffusivity sums its couplings to the others by the heat flux, and we gave that sum's delta function a Gaussian's standard deviation of 2.6 meV, which is four spacings of the lower half of the modes. The modes have Bose–Einstein statistics, and the structure is frozen at every temperature. Anharmonicity, the long free paths of sound waves, any electrons' heat and a film's interfaces are left out.", "known_error": "It failed its check, and can read far too low. For 17 films of silicon nitride, silicon and carbon at room temperature, it gave a median 0.7 of the measured value, and 0.4 to 1.0 for eight in ten. It told them apart no better than one constant does. Hydrogenated silicon came out at a third of the measured value, and a bulk diamond-like carbon at under a tenth. Three carbon films read 0.8 to 1.5 at room temperature, and 0.4 to 0.9 at 100 K.", "cautions": ["Some of these results are doubtful; see the notes after them."], "at_300_k_w_per_m_k": 1.88, "along_x_y_and_z_at_300_k_w_per_m_k": [1.14, 2.36, 2.14], "by_temperature_w_per_m_k": {"100 K": 0.467, "150 K": 0.869, "200 K": 1.26, "250 K": 1.6, "300 K": 1.88, "400 K": 2.31, "500 K": 2.6, "600 K": 2.8}, "notes_on_the_results": {"cautions": ["In this cell, halving or doubling the Gaussian changes the value at 300 K by 11%.", "In this cell, halving or doubling the Gaussian changes the value at 100 K by 32%."]}}, "dielectric_response": {"method": "Perturbation theory in r²SCAN+rVV10 by our DFT code, on a shifted 2×2×2 mesh, with the ions' part from the harmonic modes at Γ. One soft mode can dominate that part in a cell.", "known_error": "These weren't checked against measurements, and defect levels in a quenched cell's gap can inflate them. In 16 cells the electronic constant was a median 7% above that of a method in VASP, and the static one 11%.", "electronic_dielectric_constant": 5.85, "static_dielectric_constant": 9.13, "mean_born_charges_e": {"B": 1.19, "H": 0.03, "N": -2.05}}, "run_times": ["r²SCAN+rVV10 relaxation, perturbation theory with a field and Allen–Feldman sums in our DFT code (122 atoms): 419 s on 16 vCPUs (AMD EPYC)."]}